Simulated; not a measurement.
{"formula": "Ag14Mn2Te9", "space_group": "P-1", "property": "effective masses", "method": {"name": "r²SCAN+rVV10 without spin–orbit coupling or phonons, as the bare bands' conductivity masses, averaged over each edge's carriers at 300 K", "program": "The DFT code and BoltzTraP2 26.3.1", "known_error": "We have no test on magnets, whose masses depend strongly on the functional."}, "notes": ["A carrier's mass is the harmonic mean over directions.", "The distance to the next band is the least at one k-point, among the states within 0.1 eV of the edge.", "The moments are held in their order, which a real crystal may have lost at 300 K. Another order, even of nearly the same energy, can halve or double a heavy mass.", "The remaining notes are on the crystal's structure and ground state.", "The ground state's band edges weren't searched for again with spin–orbit coupling, so its gap with that may be too wide. The ground state's two gaps alone don't show whether spin–orbit coupling has inverted the bands.", "r²SCAN+rVV10 can choose the wrong magnetic order, or give one to a crystal that really has none."], "caution": "Some of these results are doubtful; see the notes after them.", "values": {"electron_mass_mₑ": 0.082, "electron_masses_by_direction_mₑ": {"at 30° from the normal to the ac plane": 0.058, "at 16° from a": 0.095, "at 7° from [111]": 0.11}, "electron_density_of_states_mass_mₑ": 0.074, "effective_density_of_conduction_states_at_300_K_per_cm3": 5e+17, "distance_to_the_next_conduction_band_of_its_spin_eV": 0.78, "hole_mass_mₑ": 0.39, "hole_masses_by_direction_mₑ": {"at 27° from the normal to the ac plane": 0.18, "at 20° from the normal to the bc plane": 0.77, "at 14° from [011]": 1.1}, "hole_density_of_states_mass_mₑ": 0.54, "effective_density_of_valence_states_at_300_K_per_cm3": 1e+19, "distance_to_the_next_valence_band_of_its_spin_eV": 0.02}, "structure": {"cell": {"a": 7.998, "b": 8.036, "c": 11.215, "alpha": 90.22, "beta": 90.36, "gamma": 119.24}, "sites": [["Ag", "2i", -0.0079, 0.3372, 0.4248], ["Ag", "2i", 0.0312, 0.6713, 0.06], ["Ag", "2i", 0.0445, 0.0447, 0.2731], ["Ag", "2i", 0.2433, 0.265, 0.5863], ["Ag", "2i", 0.2837, 0.3346, 0.1073], ["Ag", "2i", 0.3441, 0.0041, 0.9379], ["Ag", "2i", 0.3673, 0.057, 0.4296], ["Mn", "2i", 0.3031, 0.6263, 0.7313], ["Te", "1a", 0, 0, 0], ["Te", "2i", 0.0554, 0.6905, 0.3177], ["Te", "2i", 0.3286, 0.9792, 0.6822], ["Te", "2i", 0.3512, 0.6535, 0.9734], ["Te", "2i", 0.3778, 0.3977, 0.3465]], "relaxed_in": "r²SCAN+rVV10", "starting_structure": "a calculated one from the Alexandria database"}, "ground_state": {"method": "r²SCAN+rVV10", "program": "dft", "energy_above_hull_meV_per_atom": 51, "magnetic_order": "antiferromagnetic"}, "notes_on_the_results": {"notes": ["Spin–orbit coupling, which is left out, takes much of r²SCAN+rVV10's gap, so the real masses may be far from these, and even several times lighter.", "The gap of these bands, 0.26 eV, is well under HSE06's, 0.67, so a light band's mass is probably too light.", "The real crystal may be a metal, without these band edges.", "The magnetic cell is twice as large as the crystal's primitive cell. That folds the bands, so the next band can be the same one, brought from another wavevector.", "The remaining notes are on the crystal's structure and ground state.", "Calculated moments can open a gap as narrow as this crystal's in one that is really a metal, as r²SCAN's do in TaSe₂, though a real gap may also be wider."]}, "run_times": {"this_property": ["r²SCAN+rVV10 single point with band energies, 13 runs (50 atoms, 84 k-points, spin-polarised): from 5.2 min (bands at 91 k-points) to 16 min (bands at 132 k-points) on 16 vCPUs, summing to 2.1 h.", "BoltzTraP2, band interpolation and Boltzmann transport (50 atoms, 12 bands, 704 irreducible k-points): 16 s on 4 vCPUs (AMD EPYC).", "Together these used 34 vCPU-hours."]}}